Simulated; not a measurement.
{"series": "Mo((CH3)3CN)2Cl2* + B* → Mo((CH3)3CN)2Cl* + BCl* on Mo(110)", "what_changes": "the layer that covers the face", "about": "These values are gathered from the members' own records, and the series may have further members that aren't given here. A pair of members is compared in the methods that have both. The methods disagree on it if two put it in opposite orders, each by more than any stated margin, and it's otherwise too close to tell if one is within that margin. Signs are counted likewise. A percentage is null where the mean size is within the margin. Agreement between methods doesn't show that they're right.", "quantities": [{"quantity": "the top above the reactants, in eV", "methods_and_checks": ["Plane-wave PAW DFT. rev-vdW-DF2 made the structures and vibrations, from starts that learned potentials proposed, and r²SCAN+rVV10, optB88-vdW and RPBE are single points on those structures. optB88-vdW is close kin to rev-vdW-DF2, so their agreement shows little. RPBE has no dispersion, so it binds large fragments too weakly, to the slab and to each other. A star marks what is adsorbed. Energies are electronic, with no zero-point energy unless they say so. PET-MAD ran with D3 dispersion. A covered cell keeps its whole layer, and no barrier to getting through that is counted. Against 15 barriers of small molecules on Ru, Rh, Ir and NiAl, derived from measurements (three are those of functionals that match molecular beams, one of them RPBE), the mean absolute error was 0.41 eV (46% of the mean size) in rev-vdW-DF2, 0.50 (55%) in r²SCAN+rVV10, 0.35 (39%) in optB88-vdW and 0.16 (18%) in RPBE. On average rev-vdW-DF2 put the 7 from the gas 0.56 eV (77%) too low, the 5 splittings on the surface 0.29 eV (31%) too low and the 3 recombinations 0.28 eV (22%) too high. In rev-vdW-DF2, 29 differences between them of over 0.2 eV (0.87 on average) were 58% off, and 86% had the right sign. So rev-vdW-DF2 missed our pass mark (0.2 eV and 25%, with differences under 50% off and 85% right in sign). RPBE met it. Trends between faces are barely tested. No measured case had a halogen, a precursor or a large ligand, or was on Mo or a silicide. That check is of clean faces. Among spectators only two values were checked, water's binding among O on Ru and CO's barrier to burning among O on Rh (with 0.44 of a layer, against the measured 0.5), and the mean absolute error was 0.18 eV (20% of the mean size) in rev-vdW-DF2, 0.33 (37%) in r²SCAN+rVV10, 0.18 (21%) in optB88-vdW and 0.27 (30%) in RPBE. These are too few for a pass."], "members": [{"member": "none", "rev-vdW-DF2": 1.05, "r²SCAN+rVV10": 1.09, "optB88-vdW": 1.19, "RPBE": 1.59}, {"member": "B*, 42 in the cell, or 24.0 a nm²", "note": "The Mo–Cl distance is already 3.20 Å in the minimum before this saddle, which is past what counts as a bond. Its own record lists doubts.", "rev-vdW-DF2": 2.31, "r²SCAN+rVV10": 2.64, "optB88-vdW": 2.14, "RPBE": 2.23}], "agreement": {"margin": 0.05, "all methods but RPBE": {"on_each_member's_sign": {"agree": 2, "disagree": 0}, "on_each_pair's_order": {"agree": 1, "disagree": 0}}, "all methods": {"on_each_member's_sign": {"agree": 2, "disagree": 0}, "on_each_pair's_order": {"agree": 1, "disagree": 0}}, "r²SCAN+rVV10 against rev-vdW-DF2": {"on_each_member's_sign": {"agree": 2, "disagree": 0}, "on_each_pair's_order": {"agree": 1, "disagree": 0}, "mean_difference": 0.185, "mean_absolute_difference_as_percent_of_the_mean_size": 11.0, "mean_absolute_difference_in_changes_between_members_as_percent_of_their_mean_size": 23.0}, "optB88-vdW against rev-vdW-DF2": {"on_each_member's_sign": {"agree": 2, "disagree": 0}, "on_each_pair's_order": {"agree": 1, "disagree": 0}, "mean_difference": -0.015, "mean_absolute_difference_as_percent_of_the_mean_size": 9.2, "mean_absolute_difference_in_changes_between_members_as_percent_of_their_mean_size": 24.6}, "RPBE against rev-vdW-DF2": {"on_each_member's_sign": {"agree": 2, "disagree": 0}, "on_each_pair's_order": {"agree": 1, "disagree": 0}, "mean_difference": 0.23, "mean_absolute_difference_as_percent_of_the_mean_size": 18.5, "mean_absolute_difference_in_changes_between_members_as_percent_of_their_mean_size": 49.2}}}]}